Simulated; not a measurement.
{"formula": "Ba4Pd2In3", "space_group": "C2/m", "property": "magnetic ground state among collinear orders", "method": {"name": "r²SCAN", "program": "dft", "known_error": "On metals with no moment on V to Ni or in an f shell in our tests, it told rightly whether a magnet has a net moment or is an antiferromagnet in 4 of 7, gave moments to 7 of 18 that have no magnetic order, and made weak magnets' moments several times too large. Its competing phases and elements may have used any of our builds. Put on one zero, their energies agreed within 0.13 meV per atom in nine of ten, but about one magnetic run in fifty ended in another state."}, "notes": ["The moments are spins alone, and a site's is that within a sphere whose radius is about 0.4 of its atom's shortest bond.", "A label such as Ba1 counts that element's sites, in the structure's order."], "caution": "Some of these results are doubtful; see the notes after them.", "values": {"magnetic_order": "antiferromagnetic", "kind_of_order_is_decided_in_this_method": true, "net_moment_μB_per_formula_unit": 0.0, "site_moments_μB": {"Ba1": [0.02, -0.02], "Ba2": [0.01, -0.01], "In2": [0.02, -0.02]}, "list_of_orders": [{"order": "spins opposed in all of the Ba2–Ba2 pairs at 3.89 Å and half of the Ba1–Ba1 pairs at 4.09 Å", "energy_meV_per_magnetic_atom": -2.0}, {"order": "the ground state's order (spins opposed in all of the Ba1–In2 pairs at 3.50 Å, none of the Ba2–Ba2 pairs at 3.89 Å and half of the Ba1–Ba1 pairs at 4.09 Å)", "energy_meV_per_magnetic_atom": -0.7}, {"order": "spins opposed in none of the Ba2–Ba2 pairs at 3.89 Å and half of the Ba1–Ba1 pairs at 4.09 Å", "energy_meV_per_magnetic_atom": -0.6}, {"order": "parallel spins", "energy_meV_per_magnetic_atom": 0}]}, "structure": {"cell": {"a": 18.156, "b": 4.394, "c": 8.319, "beta": 111.61}, "sites": [["Ba", "4i", 0.2267, 0, 0.1829], ["Ba", "4i", 0.4249, 0, 0.6171], ["Pd", "4i", 0.4111, 0, 0.0493], ["In", "2a", 0, 0, 0], ["In", "4i", 0.0973, 0, 0.7499]], "relaxed_in": "r²SCAN", "starting_structure": "a calculated one from the Alexandria database"}, "ground_state": {"method": "r²SCAN", "program": "dft", "energy_above_hull_meV_per_atom": 65}, "notes_on_the_results": {"notes": ["By their coarse meshes of k-points, the list's energies can be several meV off.", "Spins are opposed in all of the Ba1–In2 pairs at 3.50 Å and in half of the Ba2–In2 pairs at 3.65 Å. Each spin is spread over several atoms or lies between them. The spin density's absolute value adds up to 0.85 μB per formula unit, and the moments within atomic spheres, without their signs, to 0.10. The state that counts as parallel spins has a net moment of 0.45 μB per formula unit, though part of that state's own spin density is opposed, so that its absolute value adds up to 0.75. DFT often gives a metal weak moments that the real one lacks, so this one's may not be real.", "This is the lowest state found from 17 collinear starts. The list's distances and energies, per magnetic atom, are from rougher runs with fewer k-points, on the structure relaxed from parallel spins. With the full k-points, and relaxed only where that promised a gain, this state lies 1.7 meV per magnetic atom below parallel spins. Relaxing this order promised next to no gain, so its structure is the one to which the parallel start relaxed. Most of the moment lies outside the spheres of the atoms that count as magnetic, so these energies aren't couplings between those atoms' spins. The list leaves out the starts that lost their opposed spins, or that were compared only on other k-points, and some higher states. With the full k-points, the start that is lowest in the list ends 1.1 meV per magnetic atom above this order, before either is relaxed. On the structure relaxed from parallel spins, this order lies 1.7 meV per magnetic atom below them with the full k-points, and 1.4 below them with a finer mesh. The atoms that count as magnetic here are all of the Ba and 2/3 of the In."]}}